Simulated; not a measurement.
{"formula": "Hf2Ta4C3As3", "space_group": "C2/c", "property": "relaxed structure and formation energy", "method": {"name": "r²SCAN", "program": "dft", "known_error": "On compounds other than oxides and halides in our tests, it missed measured formation enthalpies by 0.06 eV per atom and volumes by 1.6% on average. Its competing phases and elements may have used any of our builds. Put on one zero, their energies agreed within 0.13 meV per atom in nine of ten, but about one magnetic run in fifty ended in another state."}, "notes": ["A learned potential took the relaxation's first steps, and DFT finished it. No distortion of lower symmetry was looked for, except any that an order of spins or orbitals brings, so the crystal may be unstable against one.", "The values with spin–orbit coupling rest on a further run, with no atom moved. All the others leave it out.", "The hull is built from a list of measured and predicted phases of these elements, in the same method. Most of those were relaxed by a learned potential and then loosely by DFT, which in a few left the potential's cell as it was.", "In our tests the cohesive energies of 22 transition metals missed by 0.4 eV per atom on average, and a compound carries its elements' errors in proportion.", "The states at the Fermi level are averaged over about 0.1 eV.", "A label such as Ta1 counts that element's sites, in the structure's order.", "Our list of phases has no other structure of this formula, so none was compared."], "structure": {"cell": {"a": 10.071, "b": 5.821, "c": 12.44, "beta": 105.65}, "sites": [["Hf", "8f", 0.0485, 0.0823, 0.8983], ["Ta", "8f", 0.1143, 0.4153, 0.093], ["Ta", "8f", 0.2197, 0.4176, 0.4071], ["C", "4c", 0.25, 0.25, 0], ["C", "8f", 0.0836, 0.2507, 0.5], ["As", "4e", 0, 0.5733, 0.25], ["As", "8f", 0.1719, 0.0889, 0.2501]], "relaxed_in": "r²SCAN", "before_relaxation": {"source": "a calculated one from the Open Quantum Materials Database", "space_group": "C2/c", "cell": {"a": 10.053, "b": 5.812, "c": 12.586, "beta": 105.44}, "sites": [["Hf", "8f", 0.0489, 0.0825, 0.899], ["Ta", "8f", 0.1144, 0.4145, 0.0927], ["Ta", "8f", 0.22, 0.417, 0.4072], ["C", "4c", 0.25, 0.25, 0], ["C", "8f", 0.0835, 0.2512, 0.5], ["As", "4e", 0, 0.5734, 0.25], ["As", "8f", 0.1716, 0.0879, 0.2501]]}}, "values": {"formation_energy_eV_per_atom": -0.846, "energy_above_hull_meV_per_atom": 0, "cohesive_energy_eV_per_atom": 7.18, "band_gap_eV": 0.0, "states_at_fermi_level_per_eV_per_atom": 0.22, "unenhanced_sommerfeld_coefficient_mJ_per_K2_per_mol_of_atoms": 0.52, "density_g_per_cm3": 12.69, "volume_Å3_per_atom": 14.63, "magnetic_order": "none", "formation_energy_with_spin_orbit_eV_per_atom": -0.844, "band_gap_with_spin_orbit_eV": 0.0, "states_at_fermi_level_with_spin_orbit_per_eV_per_atom": 0.23, "dimensions_of_bonding": 3, "is_polar": false, "nearest_neighbours_Å": {"Ta–C": 2.23, "Hf–C": 2.29, "Hf–As": 2.67}, "neighbours": {"Hf": "3 C (2 at 2.29 and 1 at 2.30 Å), 3 As (1 at 2.67 and 2 at 2.68 Å), 8 Ta (2 at 3.03, 2 at 3.34 and 4 at 3.37 Å) and 2 Hf at 3.10 and 3.55 Å [HfC₃As₃ octahedron, angles 81 to 95°]", "Ta1 and Ta2": "3 C at 2.23 to 2.24 Å, 3 As at 2.68 Å, 5 Ta (2 at 2.96 and 3 at 3.34 to 3.37 Å) and 4 Hf at 3.03 to 3.37 Å [TaC₃As₃ octahedron, angles 76 to 98°]", "C1 and C2": "4 Ta at 2.23 to 2.24 Å and 2 Hf at 2.29 to 2.30 Å", "As1 and As2": "2 Hf at 2.67 to 2.68 Å and 4 Ta at 2.68 Å"}, "lowest_mixture_of_other_formulas": [{"formula": "HfTa3C2As2", "space_group": "P3m1", "share_of_atoms": 0.667, "formation_energy_eV_per_atom": -0.8, "structure_is_from": "OQMD"}, {"formula": "HfTaCAs", "space_group": "P-3m1", "share_of_atoms": 0.333, "formation_energy_eV_per_atom": -0.924, "structure_is_from": "OQMD"}], "energy_above_that_mixture_meV_per_atom": -5}, "notes_on_the_results": {"notes": ["Through its 3 C and 3 As, Hf shares a face with 1 Hf, edges with 1 Hf and 8 Ta, and corners with 1 Hf (Hf–C–Hf 180°) and 8 Ta. Through its 3 C and 3 As, each Ta shares a face with 1 Ta, edges with 4 Hf and 5 Ta, and corners with 4 Hf and 5 Ta (Ta–C/As–Ta 140 to 180°).", "The formation energy is relative to hcp Hf, bcc Ta, graphite and black As (not its usual form).", "The relaxed crystal is itself among the listed phases, one from OQMD.", "No lower state came from starting with parallel spins."]}, "run_times": {"relaxation_and_ground_state": ["The learned potential PET-MAD, first guess at the structure, which DFT may not use (24 atoms): 14 s on 4 vCPUs (AMD EPYC).", "r²SCAN single point (24 atoms, 30 k-points, spin-polarised): 46 s on 4 vCPUs (Intel Xeon).", "r²SCAN single point, 4 runs (24 atoms): from 10 s (100 k-points, light settings) to 28 s (288 k-points) on 16 vCPUs (AMD EPYC), summing to 74 s.", "r²SCAN relaxation (24 atoms, 120 k-points, 6 steps): 29 s on 16 vCPUs (AMD EPYC).", "r²SCAN single point with band energies (24 atoms, 144 k-points, bands at 183 k-points): 38 s on 16 vCPUs (AMD EPYC).", "r²SCAN single point with density of states (24 atoms, 50 k-points, 400-point k-mesh for the density of states): 25 s on 16 vCPUs (AMD EPYC).", "r²SCAN+SOC single point with density of states (24 atoms, 50 k-points, 400-point k-mesh for the density of states): 85 s on 16 vCPUs (AMD EPYC).", "Together these used 71 vCPU-minutes."]}}